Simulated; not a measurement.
{"formula": "PdS", "space_group": "P4_2/m", "property": "point defect", "of": {"defect": "O on S's site"}, "method": {"name": "r²SCAN supercell at one k-point, searched from several starting structures in PBEsol, corrected for its size, and set against HSE06's band edges", "program": "VASP 6.6.1, with our DFT code for the band edges and the permittivity, and pydefect 0.10.1 for the correction", "known_error": "This sort of defect wasn't checked systematically, but donors' levels deeper than 0.1 eV were 0.4 eV from measured ones on average, and anion vacancies' 0.6 eV; formation energies were 0.5 eV off for Schottky and Frenkel pairs, nearly all in halides, and a like calculation of neutral oxygen vacancies was 0.8 eV off."}, "notes": ["Charges from +2 to −2 were calculated, in a supercell of 64 atoms whose images lie 11.3 Å apart. There, at one mean-value k-point, away from Γ, VASP relaxed 14 defect structures with PBEsol, and then, with r²SCAN, the best at each charge that the defect held. A relaxation stops, often at its first step in the second functional, once it is predicted to gain under 4 meV more in the first or 8 meV in the second, and that gain is counted. One that runs out of steps may have up to 50 meV left. The size correction (after Kumagai and Oba) uses a static permittivity of 18 to 20 by axis, from our DFT code's perturbation theory with r²SCAN. That functional gives this crystal a direct gap of only 0.29 eV, so the permittivity is a rough one, from a coarse k-mesh that avoids the points of high symmetry.", "O₂ is taken as no richer than at 1000 K and 1 bar, and all else is at 0 K.", "An electron that might trap itself beside it wasn't sought. Only the nearest neighbours are listed, so longer bonds may be left out."], "caution": "The crystal's structure or ground state is in some doubt; see the notes after the results.", "structure": {"cell": {"a": 6.474, "c": 6.636}, "sites": [["Pd", "2c", 0, 0.5, 0], ["Pd", "2e", 0, 0, 0.25], ["Pd", "4j", 0.4681, 0.2573, 0], ["S", "8k", 0.193, 0.3079, 0.2287]], "relaxed_in": "r²SCAN", "starting_structure": "a measured one from the Crystallography Open Database"}, "values": {"host_band_gap_eV": 0.85, "stable_charges": [0], "transition_levels": [], "formation_energy_with_fermi_level_at_valence_band_top_eV": {"+2": 1.27, "0": 0.77}, "formation_energy_with_fermi_level_in_mid_gap_eV": 0.77, "growth_for_these_energies": {"favours_the_defect": "most", "chemical_potentials_from_elements_at_0_K_eV": {"O": -1.37, "S": -0.85}, "in_equilibrium_with": ["solid Pd₁₆S₇ from the Materials Project", "solid PdSO₄ from OQMD"]}}, "ground_state": {"method": "r²SCAN", "program": "our DFT code", "energy_above_hull_meV_per_atom": 0, "magnetic_order": "none"}, "notes_on_the_results": {"notes": ["Aligned by the mean electrostatic potential, HSE06's valence-band top lies 0.56 eV below r²SCAN's, and its conduction-band bottom 0.14 eV above r²SCAN's, whose gap is 0.15 eV with the supercell's settings. Unless it is said below, a deep level stays put while those edges move, so its depth changes by that edge's shift.", "The defect is neutral at every Fermi level, with no level in the gap. No positive state was found to be stable in the gap (though the crossing (+2/0) lies only 0.25 eV inside the valence band).", "At a charge of 0, it has 4 Pd at 2.16 to 2.24 Å, where S had 4 Pd at 2.33 to 2.36 Å.", "At a charge of +2 it or the atoms near it can rearrange, but the best such structure that was found misses being stable by 0.51 eV where it comes nearest: it has 1 S at 1.72 Å and 3 Pd at 2.16 to 2.31 Å, where S had 4 Pd at 2.33 to 2.36 Å, and lies 0.7 Å off the site, and one S atom has moved 0.7 Å towards the defect's site.", "The remaining notes are on the crystal's structure and ground state.", "In r²SCAN, a gap as narrow as this crystal's is often half the real one, or less."]}, "run_times": {"this_property": ["Our DFT code, r²SCAN single point (16 atoms, 36 k-points): 7 s on 4 vCPUs (Intel Xeon 6975P-C).", "Our DFT code, HSE06 single point with band energies (16 atoms, 54 k-points, bands at 4 k-points): 82 s on 16 vCPUs (AMD EPYC).", "Our DFT code, HSE06 single point (16 atoms, 54 k-points): 77 s on 16 vCPUs (Intel Xeon).", "Our DFT code, r²SCAN single point with band energies (16 atoms, 5×5×5 k-mesh, bands at 4 k-points): 16 s on 4 vCPUs (Intel Xeon Platinum 8488C).", "Our DFT code, r²SCAN DFPT permittivity and Born charges with their ground state (16 atoms, 32 k-points): 11 min on 4 vCPUs (Intel Xeon Platinum 8488C).", "Our DFT code, r²SCAN DFPT Γ-point phonons with their ground state (16 atoms, 32 k-points): 68 min on 4 vCPUs (Intel Xeon Platinum 8259CL).", "pydefect, finite-size charge corrections, 14 runs: 2 to 3 s each on 4 vCPUs (AMD EPYC), summing to 33 s.", "Its runs, timed or not, include those on the perfect crystal, and any on an element, but not those behind its hull of competing phases."]}}